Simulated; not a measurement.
{"series": "Wet etching of SiH₂(OH)–SiH₂PH₂, with 3 further water molecules", "what_changes": "the etchant", "about": "These values are gathered from the members' own records, and the series may have further members that aren't given here. A pair of members is compared in the methods that have both. The methods disagree on it if two put it in opposite orders, each by more than any stated margin, and it's otherwise too close to tell if one is within that margin. Signs are counted likewise. A percentage is null where the mean size is within the margin. Agreement between methods doesn't show that they're right.", "quantities": [{"quantity": "the free-energy barrier at 25 °C, in kJ/mol, as the largest rise from the separate reactants, their complex or an intermediate", "methods_and_checks": ["Each cluster is a free molecule, whose name gives the bond that breaks after a dash, or as atoms 1 and 2 of its SMILES, and one step's rate isn't a film's etch rate. The functionals' values are def2-TZVPD single points by PySCF 2.15.1, in SMD water unless another continuum is named, on B3LYP-D4's structures, which a learned potential proposed, and with B3LYP-D4's vibrations. Any CCSD(T) is Psi4 1.11's DLPNO, with MP2's correction to the basis limit and ωB97M-V's solvation. The separate reactants are the cluster alone, and the etchant with its waters, each at 1 mol/L but for water, which is pure. Every method's barrier is along the path whose top is the lowest found by ωB97M-V, though it may start from a minimum beside that path, and every method's highest free energy is on that same path, which needn't be the lowest by the other methods. These calculations missed their check against measurements. ωB97M-V's barriers are 13 kJ/mol (17%) off on average for molecules in water, and order 49 of 53 clearly different pairs rightly, but its differences are about as far off as the measured ones are large. Against films' etch rates it's 27 kJ/mol (30%) off for Si, Ge and their compounds, and 44 (54%) too low for metals' oxides. It orders only 24 of 35 clear pairs of films rightly, and wrongly makes nitride faster than silica in dilute HF, and Ge slower than Si in H₂O₂.", {"for": ["OH⁻"], "about": "Water's own path also runs in such a bath, so a barrier above water's doesn't mean that this etchant slows the step."}, {"for": ["H₂O₂, as an oxidant", "HO₂⁻, as an oxidant", "peracetic acid, as an oxidant"], "about": "In our oxidations by peroxides, ωB97M-V is on average 14 kJ/mol (about 12% of the barrier) above CCSD(T) at 100 highest saddles whose O–O is over 1.7 Å, by up to 49, but on average level with it at 292 shorter ones. So a barrier with a long O–O is probably too high, and its choice between two mechanisms with unlike O–O lengths is unreliable."}, {"for": ["H₂O₂, as an oxidant", "HO₂⁻, as an oxidant", "peracetic acid, as an oxidant"], "about": "The products' complex is the lowest oxidised form that was found, which may lie further steps beyond the last saddle."}], "members": [{"member": "water", "note": "Direct.", "ωB97M-V": 101.2, "PBE0-D3(BJ)": 102.6, "r²SCAN-D4": 100.3, "LC-ωPBE-D3(BJ)": 118.5, "CCSD(T)": 114.8, "ωB97M-V in C-PCM": 112.0}, {"member": "OH⁻", "note": "Associative.", "ωB97M-V": 52.3, "PBE0-D3(BJ)": 57.7, "r²SCAN-D4": 53.5, "LC-ωPBE-D3(BJ)": 55.7, "CCSD(T)": 60.6, "ωB97M-V in C-PCM": 45.7}, {"member": "HF", "note": "Associative.", "ωB97M-V": 83.1, "PBE0-D3(BJ)": 85.1, "r²SCAN-D4": 83.4, "LC-ωPBE-D3(BJ)": 101.7, "CCSD(T)": 90.8, "ωB97M-V in C-PCM": 90.8}, {"member": "F⁻", "note": "Associative.", "ωB97M-V": 49.5, "PBE0-D3(BJ)": 55.9, "r²SCAN-D4": 49.6, "LC-ωPBE-D3(BJ)": 70.3, "CCSD(T)": 57.4, "ωB97M-V in C-PCM": 47.0}, {"member": "HF₂⁻", "note": "Associative.", "ωB97M-V": 76.6, "PBE0-D3(BJ)": 75.1, "r²SCAN-D4": 71.8, "LC-ωPBE-D3(BJ)": 97.8, "CCSD(T)": 88.5, "ωB97M-V in C-PCM": 67.5}, {"member": "H₂O₂, as an oxidant", "note": "Oxidation in several steps.", "ωB97M-V": 92.2, "PBE0-D3(BJ)": 79.5, "r²SCAN-D4": 67.8, "LC-ωPBE-D3(BJ)": 111.6, "CCSD(T)": 95.8, "ωB97M-V in C-PCM": 89.0}, {"member": "HO₂⁻, as an oxidant", "note": "Oxidation in several steps.", "ωB97M-V": 33.2, "PBE0-D3(BJ)": 40.6, "r²SCAN-D4": 37.0, "LC-ωPBE-D3(BJ)": 50.9, "CCSD(T)": 36.9, "ωB97M-V in C-PCM": 27.9}, {"member": "peracetic acid, as an oxidant", "note": "Oxidation in several steps.", "ωB97M-V": 83.7, "PBE0-D3(BJ)": 73.8, "r²SCAN-D4": 60.3, "LC-ωPBE-D3(BJ)": 100.0, "ωB97M-V in C-PCM": 92.0}], "agreement": {"margin": 4.0, "all methods": {"on_each_member's_sign": {"agree": 8, "disagree": 0}, "on_each_pair's_order": {"agree": 21, "disagree": 2, "too_close_to_tell": 5}}, "PBE0-D3(BJ) against ωB97M-V": {"on_each_member's_sign": {"agree": 8, "disagree": 0}, "on_each_pair's_order": {"agree": 24, "disagree": 1, "too_close_to_tell": 3}, "mean_difference": -0.188, "mean_absolute_difference_as_percent_of_the_mean_size": 8.2, "mean_absolute_difference_in_changes_between_members_as_percent_of_their_mean_size": 30.8}, "r²SCAN-D4 against ωB97M-V": {"on_each_member's_sign": {"agree": 8, "disagree": 0}, "on_each_pair's_order": {"agree": 23, "disagree": 2, "too_close_to_tell": 3}, "mean_difference": -6.01, "mean_absolute_difference_as_percent_of_the_mean_size": 10.3, "mean_absolute_difference_in_changes_between_members_as_percent_of_their_mean_size": 42.6}, "LC-ωPBE-D3(BJ) against ωB97M-V": {"on_each_member's_sign": {"agree": 8, "disagree": 0}, "on_each_pair's_order": {"agree": 24, "disagree": 0, "too_close_to_tell": 4}, "mean_difference": 16.8, "mean_absolute_difference_as_percent_of_the_mean_size": 23.6, "mean_absolute_difference_in_changes_between_members_as_percent_of_their_mean_size": 19.5}, "ωB97M-V in C-PCM against ωB97M-V": {"on_each_member's_sign": {"agree": 8, "disagree": 0}, "on_each_pair's_order": {"agree": 24, "disagree": 0, "too_close_to_tell": 4}, "mean_difference": 0.0125, "mean_absolute_difference_as_percent_of_the_mean_size": 9.4, "mean_absolute_difference_in_changes_between_members_as_percent_of_their_mean_size": 32.1}, "CCSD(T) against ωB97M-V": {"on_each_member's_sign": {"agree": 7, "disagree": 0}, "on_each_pair's_order": {"agree": 19, "disagree": 0, "too_close_to_tell": 2}, "mean_difference": 8.1, "mean_absolute_difference_as_percent_of_the_mean_size": 11.6, "mean_absolute_difference_in_changes_between_members_as_percent_of_their_mean_size": 14.7}}}, {"quantity": "the path's highest free energy above the separate reactants at 25 °C, in kJ/mol", "methods_and_checks": ["Each cluster is a free molecule, whose name gives the bond that breaks after a dash, or as atoms 1 and 2 of its SMILES, and one step's rate isn't a film's etch rate. The functionals' values are def2-TZVPD single points by PySCF 2.15.1, in SMD water unless another continuum is named, on B3LYP-D4's structures, which a learned potential proposed, and with B3LYP-D4's vibrations. Any CCSD(T) is Psi4 1.11's DLPNO, with MP2's correction to the basis limit and ωB97M-V's solvation. The separate reactants are the cluster alone, and the etchant with its waters, each at 1 mol/L but for water, which is pure. Every method's barrier is along the path whose top is the lowest found by ωB97M-V, though it may start from a minimum beside that path, and every method's highest free energy is on that same path, which needn't be the lowest by the other methods. These calculations missed their check against measurements. ωB97M-V's barriers are 13 kJ/mol (17%) off on average for molecules in water, and order 49 of 53 clearly different pairs rightly, but its differences are about as far off as the measured ones are large. Against films' etch rates it's 27 kJ/mol (30%) off for Si, Ge and their compounds, and 44 (54%) too low for metals' oxides. It orders only 24 of 35 clear pairs of films rightly, and wrongly makes nitride faster than silica in dilute HF, and Ge slower than Si in H₂O₂.", {"for": ["OH⁻"], "about": "Water's own path also runs in such a bath, so a barrier above water's doesn't mean that this etchant slows the step."}, {"for": ["H₂O₂, as an oxidant", "HO₂⁻, as an oxidant", "peracetic acid, as an oxidant"], "about": "In our oxidations by peroxides, ωB97M-V is on average 14 kJ/mol (about 12% of the barrier) above CCSD(T) at 100 highest saddles whose O–O is over 1.7 Å, by up to 49, but on average level with it at 292 shorter ones. So a barrier with a long O–O is probably too high, and its choice between two mechanisms with unlike O–O lengths is unreliable."}, {"for": ["H₂O₂, as an oxidant", "HO₂⁻, as an oxidant", "peracetic acid, as an oxidant"], "about": "The products' complex is the lowest oxidised form that was found, which may lie further steps beyond the last saddle."}], "members": [{"member": "water", "ωB97M-V": 101.2, "PBE0-D3(BJ)": 102.6, "r²SCAN-D4": 100.3, "LC-ωPBE-D3(BJ)": 118.5, "CCSD(T)": 114.8, "ωB97M-V in C-PCM": 112.0}, {"member": "OH⁻", "ωB97M-V": 38.7, "PBE0-D3(BJ)": 42.6, "r²SCAN-D4": 35.0, "LC-ωPBE-D3(BJ)": 45.8, "CCSD(T)": 43.8, "ωB97M-V in C-PCM": 31.4}, {"member": "HF", "ωB97M-V": 83.1, "PBE0-D3(BJ)": 85.1, "r²SCAN-D4": 83.4, "LC-ωPBE-D3(BJ)": 101.7, "CCSD(T)": 90.8, "ωB97M-V in C-PCM": 90.8}, {"member": "F⁻", "ωB97M-V": 49.5, "PBE0-D3(BJ)": 55.9, "r²SCAN-D4": 49.6, "LC-ωPBE-D3(BJ)": 70.3, "CCSD(T)": 57.4, "ωB97M-V in C-PCM": 47.0}, {"member": "HF₂⁻", "ωB97M-V": 76.6, "PBE0-D3(BJ)": 75.1, "r²SCAN-D4": 71.8, "LC-ωPBE-D3(BJ)": 97.8, "CCSD(T)": 88.5, "ωB97M-V in C-PCM": 67.5}, {"member": "H₂O₂, as an oxidant", "ωB97M-V": 92.2, "PBE0-D3(BJ)": 79.5, "r²SCAN-D4": 67.8, "LC-ωPBE-D3(BJ)": 111.6, "CCSD(T)": 95.8, "ωB97M-V in C-PCM": 89.0}, {"member": "HO₂⁻, as an oxidant", "ωB97M-V": 33.2, "PBE0-D3(BJ)": 36.0, "r²SCAN-D4": 30.1, "LC-ωPBE-D3(BJ)": 50.9, "CCSD(T)": 36.7, "ωB97M-V in C-PCM": 24.0}, {"member": "peracetic acid, as an oxidant", "ωB97M-V": 83.7, "PBE0-D3(BJ)": 73.8, "r²SCAN-D4": 60.3, "LC-ωPBE-D3(BJ)": 100.0, "ωB97M-V in C-PCM": 92.0}], "agreement": {"margin": 4.0, "all methods": {"on_each_member's_sign": {"agree": 8, "disagree": 0}, "on_each_pair's_order": {"agree": 21, "disagree": 3, "too_close_to_tell": 4}}, "PBE0-D3(BJ) against ωB97M-V": {"on_each_member's_sign": {"agree": 8, "disagree": 0}, "on_each_pair's_order": {"agree": 25, "disagree": 1, "too_close_to_tell": 2}, "mean_difference": -0.95, "mean_absolute_difference_as_percent_of_the_mean_size": 7.3, "mean_absolute_difference_in_changes_between_members_as_percent_of_their_mean_size": 25.4}, "r²SCAN-D4 against ωB97M-V": {"on_each_member's_sign": {"agree": 8, "disagree": 0}, "on_each_pair's_order": {"agree": 24, "disagree": 2, "too_close_to_tell": 2}, "mean_difference": -7.49, "mean_absolute_difference_as_percent_of_the_mean_size": 10.9, "mean_absolute_difference_in_changes_between_members_as_percent_of_their_mean_size": 35.5}, "LC-ωPBE-D3(BJ) against ωB97M-V": {"on_each_member's_sign": {"agree": 8, "disagree": 0}, "on_each_pair's_order": {"agree": 24, "disagree": 1, "too_close_to_tell": 3}, "mean_difference": 17.3, "mean_absolute_difference_as_percent_of_the_mean_size": 24.8, "mean_absolute_difference_in_changes_between_members_as_percent_of_their_mean_size": 15.1}, "ωB97M-V in C-PCM against ωB97M-V": {"on_each_member's_sign": {"agree": 8, "disagree": 0}, "on_each_pair's_order": {"agree": 25, "disagree": 0, "too_close_to_tell": 3}, "mean_difference": -0.563, "mean_absolute_difference_as_percent_of_the_mean_size": 10.4, "mean_absolute_difference_in_changes_between_members_as_percent_of_their_mean_size": 32.0}, "CCSD(T) against ωB97M-V": {"on_each_member's_sign": {"agree": 7, "disagree": 0}, "on_each_pair's_order": {"agree": 20, "disagree": 0, "too_close_to_tell": 1}, "mean_difference": 7.61, "mean_absolute_difference_as_percent_of_the_mean_size": 11.2, "mean_absolute_difference_in_changes_between_members_as_percent_of_their_mean_size": 14.4}}}, {"quantity": "the free energy of the whole reaction with the neutral reagent, between separate molecules with no explicit water at 25 °C, in kJ/mol", "methods_and_checks": ["Each cluster is a free molecule, whose name gives the bond that breaks after a dash, or as atoms 1 and 2 of its SMILES, and one step's rate isn't a film's etch rate. The functionals' values are def2-TZVPD single points by PySCF 2.15.1, in SMD water unless another continuum is named, on B3LYP-D4's structures, which a learned potential proposed, and with B3LYP-D4's vibrations. Any CCSD(T) is Psi4 1.11's DLPNO, with MP2's correction to the basis limit and ωB97M-V's solvation. The separate reactants are the cluster alone, and the etchant with its waters, each at 1 mol/L but for water, which is pure.", "Against eight measured equilibria, ωB97M-V's net reactions are 28 kJ/mol (109%) too favourable for the four in which HF replaces a borate's OH, and 6 (47%) off on average for the rest.", {"for": ["HF"], "about": "Against the NBS tables (Wagman et al., J. Phys. Chem. Ref. Data 11, Suppl. 2, 1982), ωB97M-V in SMD hydrates a lone HF 14 kJ/mol (43%) too weakly, and a water 4 kJ/mol (16%) too strongly, which by itself makes the side with HF too high."}], "members": [{"member": "water", "ωB97M-V": -115.6, "PBE0-D3(BJ)": -93.3, "r²SCAN-D4": -107.5, "LC-ωPBE-D3(BJ)": -100.6, "CCSD(T)": -110.3, "ωB97M-V in C-PCM": -120.8}, {"member": "HF", "ωB97M-V": -149.4, "PBE0-D3(BJ)": -125.4, "r²SCAN-D4": -142.8, "LC-ωPBE-D3(BJ)": -133.4, "CCSD(T)": -144.4, "ωB97M-V in C-PCM": -152.2}, {"member": "H₂O₂, as an oxidant", "ωB97M-V": -535.8, "PBE0-D3(BJ)": -507.9, "r²SCAN-D4": -523.2, "LC-ωPBE-D3(BJ)": -524.0, "CCSD(T)": -544.5, "ωB97M-V in C-PCM": -538.6}, {"member": "peracetic acid, as an oxidant", "ωB97M-V": -539.2, "PBE0-D3(BJ)": -508.9, "r²SCAN-D4": -517.0, "LC-ωPBE-D3(BJ)": -528.3, "CCSD(T)": -545.1, "ωB97M-V in C-PCM": -540.0}], "agreement": {"margin": 4.0, "all methods": {"on_each_member's_sign": {"agree": 4, "disagree": 0}, "on_each_pair's_order": {"agree": 5, "disagree": 1}}, "PBE0-D3(BJ) against ωB97M-V": {"on_each_member's_sign": {"agree": 4, "disagree": 0}, "on_each_pair's_order": {"agree": 5, "disagree": 0, "too_close_to_tell": 1}, "mean_difference": 26.1, "mean_absolute_difference_as_percent_of_the_mean_size": 7.8, "mean_absolute_difference_in_changes_between_members_as_percent_of_their_mean_size": 1.7}, "r²SCAN-D4 against ωB97M-V": {"on_each_member's_sign": {"agree": 4, "disagree": 0}, "on_each_pair's_order": {"agree": 5, "disagree": 0, "too_close_to_tell": 1}, "mean_difference": 12.4, "mean_absolute_difference_as_percent_of_the_mean_size": 3.7, "mean_absolute_difference_in_changes_between_members_as_percent_of_their_mean_size": 3.1}, "LC-ωPBE-D3(BJ) against ωB97M-V": {"on_each_member's_sign": {"agree": 4, "disagree": 0}, "on_each_pair's_order": {"agree": 5, "disagree": 0, "too_close_to_tell": 1}, "mean_difference": 13.4, "mean_absolute_difference_as_percent_of_the_mean_size": 4.0, "mean_absolute_difference_in_changes_between_members_as_percent_of_their_mean_size": 1.1}, "CCSD(T) against ωB97M-V": {"on_each_member's_sign": {"agree": 4, "disagree": 0}, "on_each_pair's_order": {"agree": 5, "disagree": 0, "too_close_to_tell": 1}, "mean_difference": -1.08, "mean_absolute_difference_as_percent_of_the_mean_size": 1.9, "mean_absolute_difference_in_changes_between_members_as_percent_of_their_mean_size": 3.2}, "ωB97M-V in C-PCM against ωB97M-V": {"on_each_member's_sign": {"agree": 4, "disagree": 0}, "on_each_pair's_order": {"agree": 5, "disagree": 0, "too_close_to_tell": 1}, "mean_difference": -2.9, "mean_absolute_difference_as_percent_of_the_mean_size": 0.9, "mean_absolute_difference_in_changes_between_members_as_percent_of_their_mean_size": 0.8}}}]}